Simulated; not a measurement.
{"material": "amorphous Dy₀.₈Hf₀.₂O₁.₆ on monolayer WSe₂", "family": "amorphous insulators on monolayer channels", "design": {"channel": "WSe2", "host": "Dy", "guest": "Hf", "share": 0.2, "nitrogen": 0}, "what": "one periodic stack of amorphous Dy₀.₈Hf₀.₂O₁.₆ and monolayer WSe₂, with two interfaces", "formula": "Dy36Hf9W12H8O76Se24", "method": "A stack is periodic, with one perfect trigonal prismatic sheet of 12 formula units between the two faces of a film of the insulator. The film was melted and quenched alone by the learned potential PET-MAD, with every mass set to 25 u, and four hydrogens on each face, which extra anions balance (two H₂O in an oxide). Restraints kept it within 21 Å, the anions apart, and each hydrogen on an anion near its face. That potential, with D3's dispersion, laid the sheet on the film and set the stack's height. Then r²SCAN+rVV10 relaxed its atoms for up to about eight steps at Γ, and r²SCAN at one other k-point lined up the sheet and the film's middle by the potentials at their atoms. The insulator's edges are medians over 6 cells of the glass alone, which PET-MAD quenched and r²SCAN relaxed. They are from PBE0 with 1/ε∞ of exact exchange, in one snapshot of PET-MAD's zero-point and 300 K vibrations. The sheet is cut from the 2H crystal, as r²SCAN+rVV10 relaxes that. Its edges are the free sheet's in HSE06, each moved as spin–orbit coupling moves r²SCAN's. The code is our DFT code, but for the crystal, the spin–orbit shifts and the glass's ε∞, which are VASP's.", "check_against_measurements": {"summary": "This method failed its check, against 20 barriers for holes by photoemission on MoS₂ and WS₂ of one or more layers. A change of insulator was 1.31 eV off (root mean square), where 0.5 was allowed and predicting no change gives 1.28. The values were 1.0 eV off, and the worst, one each of TiO₂ and ZnO, 2.5 eV. Three changes of channel on silica were 0.95 eV off, against 0.57. Six conduction edges by internal photoemission were from 0.4 eV too low to 1.4 eV too high. These figures are from before hydrogen was tethered to the anions in the melt. The channel's gap, which the barrier for electrons subtracts, is unchecked, as are the density, the permittivity and the bonds.", "properties": {}}, "known_limit": "Where our DFT code holds a lanthanide's 4f shell in the core, it uses pslibrary's PAW files with an added f projector. That projector was set by agreement with VASP, so a repeat in VASP isn't wholly independent.", "caveats": ["The barriers rest on the dipoles of the film's faces, which the potential and the assumed amount of hydrogen set, and the standard errors leave that out. The potential feels no long-range field, and nothing keeps a film unpolarised. So a stack's barriers are for the film's middle, between faces whose own can differ by 2 eV. An insulator that is grown on a sheet may meet it quite differently, and its screening of the sheet's gap isn't included.", "A stack has a gap if r²SCAN gives it over 0.3 eV at its one k-point. The others are averaged in, and the mean is unsound if they are the majority.", "The learned potential treated Dy as Y. DFT has Dy with its 4f shell in the core, so the edges leave out any 4f levels.", "By our own rule, a cell is partly crystallised if its cations' strongest Bragg peak is over half a perfect crystal's. Glassy ones have 0.15 to 0.4 of it, and some lie between.", "The hybrid's gaps of these glasses can miss those of real films by about 2 eV either way. Silica's is 9.9 eV against a measured 8.9 (Afanas'ev and Stesmans, 2000).", "The quick quench leaves defects in some films, such as molecules of water, or silicon with under four anions."], "this_stack": {"electron_barrier_ev": 2.465, "hole_barrier_ev": 1.285, "r2scan_gap_at_one_k_point_ev": 1.94}, "mean_of_all_stacks": {"electron_barrier_ev": 2.505, "hole_barrier_ev": 1.246, "percent_with_a_gap": 100.0}, "partly_crystallised": false, "strongest_bragg_peak_of_the_cations": 0.291, "closest_pair_across_without_hydrogen": {"atoms": "Se–O", "angstrom": 3.05}, "hydrogens_on_no_anion": 0, "oxygens_with_two_or_more_hydrogens": 0, "quench_ps": 14.1, "structure_from_learned_potential": {"lattice_angstrom": [[11.424, 0.0, 0.0], [-5.712, 9.894, 0.0], [0.0, 0.0, 25.202]], "sites_fractional": [["W", 0.1705, 0.6558, 0.0646], ["Se", 0.8396, 0.3225, 0.9988], ["Se", 0.8372, 0.3224, 0.1298], ["W", 0.3367, 0.9881, 0.0639], ["Se", 0.005, 0.6566, 0.9982], ["Se", 0.0038, 0.6557, 0.1308], ["W", 0.1719, 0.1554, 0.0639], ["Se", 0.8393, 0.8235, 0.998], ["Se", 0.8377, 0.8225, 0.1306], ["W", 0.3383, 0.4892, 0.0636], ["Se", 0.0052, 0.156, 0.9984], ["Se", 0.0057, 0.1556, 0.1298], ["W", 0.5056, 0.8233, 0.0638], ["Se", 0.1711, 0.4897, 0.9985], ["Se", 0.1722, 0.4897, 0.1303], ["W", 0.5049, 0.3227, 0.0632], ["Se", 0.1707, 0.9883, 0.9979], ["Se", 0.1722, 0.9898, 0.1303], ["W", 0.6729, 0.6572, 0.0637], ["Se", 0.3378, 0.3224, 0.9973], ["Se", 0.3398, 0.3228, 0.1291], ["W", 0.838, 0.989, 0.0642], ["Se", 0.5055, 0.6565, 0.9977], ["Se", 0.5058, 0.6561, 0.1286], ["W", 0.6721, 0.155, 0.0637], ["Se", 0.337, 0.8207, 0.9986], ["Se", 0.3385, 0.8228, 0.13], ["W", 0.839, 0.4899, 0.0639], ["Se", 0.5049, 0.1558, 0.9984], ["Se", 0.5047, 0.1552, 0.1288], ["W", 0.0049, 0.8229, 0.0646], ["Se", 0.6724, 0.491, 0.9982], ["Se", 0.6711, 0.4882, 0.1289], ["W", 0.0055, 0.3228, 0.0645], ["Se", 0.6721, 0.9889, 0.9977], ["Se", 0.6713, 0.9892, 0.1302], ["Dy", 0.8846, 0.1333, 0.3219], ["Dy", 0.7847, 0.0849, 0.7258], ["O", 0.2443, 0.4389, 0.3566], ["Dy", 0.4593, 0.4333, 0.2692], ["Dy", 0.8729, 0.5975, 0.2855], ["Dy", 0.6481, 0.4791, 0.3858], ["O", 0.7308, 0.2487, 0.7032], ["O", 0.1431, 0.6896, 0.419], ["O", 0.6045, 0.1533, 0.8111], ["O", 0.355, 0.7291, 0.5703], ["O", 0.4405, 0.3089, 0.6913], ["Hf", 0.0719, 0.6803, 0.7885], ["O", 0.5537, 0.5427, 0.4446], ["O", 0.2126, 0.3667, 0.7737], ["O", 0.3395, 0.0233, 0.3311], ["Dy", 0.2347, 0.55, 0.7342], ["Dy", 0.4902, 0.2192, 0.8623], ["O", 0.8765, 0.1201, 0.643], ["Hf", 0.8216, 0.1187, 0.4916], ["Dy", 0.4409, 0.9148, 0.8127], ["O", 0.0912, 0.8929, 0.5095], ["O", 0.5673, 0.2439, 0.4114], ["O", 0.1631, 0.1149, 0.7468], ["O", 0.6806, 0.1027, 0.4382], ["O", 0.8052, 0.4786, 0.4485], ["Dy", 0.4191, 0.2377, 0.6023], ["Dy", 0.8659, 0.4479, 0.5331], ["O", 0.9082, 0.3506, 0.6029], ["O", 0.8467, 0.8277, 0.4378], ["Dy", 0.6763, 0.7412, 0.2689], ["Dy", 0.8789, 0.4626, 0.6733], ["Dy", 0.8509, 0.8289, 0.786], ["O", 0.439, 0.3143, 0.3389], ["Hf", 0.577, 0.4917, 0.7403], ["O", 0.7411, 0.4015, 0.3274], ["O", 0.6947, 0.3399, 0.8956], ["Dy", 0.7111, 0.587, 0.6032], ["O", 0.9921, 0.3169, 0.883], ["Dy", 0.0693, 0.955, 0.6779], ["O", 0.8658, 0.6671, 0.3659], ["O", 0.6113, 0.9534, 0.6517], ["O", 0.6465, 0.367, 0.5959], ["O", 0.0321, 0.8244, 0.7571], ["O", 0.5593, 0.7797, 0.4435], ["O", 0.4275, 0.5232, 0.7127], ["O", 0.284, 0.5159, 0.4669], ["O", 0.259, 0.704, 0.7982], ["Dy", 0.1063, 0.343, 0.4258], ["Dy", 0.0612, 0.2656, 0.603], ["Dy", 0.7716, 0.9126, 0.6121], ["Dy", 0.5409, 0.1941, 0.3152], ["O", 0.1887, 0.4091, 0.6654], ["Hf", 0.6769, 0.7315, 0.4868], ["O", 0.6754, 0.1617, 0.5325], ["O", 0.9212, 0.8448, 0.6161], ["O", 0.6792, 0.5648, 0.2428], ["O", 0.9079, 0.5912, 0.6083], ["Dy", 0.4261, 0.6042, 0.3889], ["O", 0.9198, 0.1102, 0.4254], ["O", 0.4033, 0.9365, 0.4641], ["O", 0.4202, 0.0009, 0.888], ["Dy", 0.8237, 0.3149, 0.8327], ["O", 0.9602, 0.2722, 0.2522], ["O", 0.4474, 0.633, 0.2526], ["Dy", 0.2402, 0.1348, 0.3619], ["Dy", 0.2761, 0.715, 0.4864], ["Dy", 0.9697, 0.7056, 0.4478], ["O", 0.0878, 0.6307, 0.2917], ["O", 0.3232, 0.374, 0.5775], ["O", 0.0571, 0.5741, 0.7227], ["Dy", 0.2236, 0.8013, 0.3483], ["Dy", 0.5707, 0.7638, 0.7146], ["Dy", 0.0436, 0.0292, 0.4718], ["O", 0.4284, 0.2139, 0.5164], ["O", 0.998, 0.1491, 0.5298], ["O", 0.9102, 0.2099, 0.7879], ["O", 0.063, 0.6434, 0.5226], ["Hf", 0.5236, 0.1274, 0.4766], ["Dy", 0.1318, 0.4596, 0.2935], ["O", 0.1729, 0.1604, 0.6443], ["O", 0.3963, 0.7706, 0.3555], ["Hf", 0.1785, 0.0124, 0.8098], ["O", 0.8327, 0.9142, 0.7153], ["O", 0.6206, 0.704, 0.6404], ["O", 0.3712, 0.717, 0.6837], ["O", 0.6836, 0.1189, 0.3318], ["O", 0.5085, 0.2725, 0.2378], ["O", 0.4697, 0.096, 0.6441], ["Dy", 0.3886, 0.3932, 0.495], ["O", 0.6463, 0.6667, 0.7784], ["O", 0.9263, 0.3265, 0.4769], ["O", 0.995, 0.9985, 0.8322], ["O", 0.8232, 0.6751, 0.5264], ["O", 0.7304, 0.53, 0.6951], ["O", 0.1744, 0.8686, 0.6287], ["Hf", 0.0282, 0.7733, 0.5718], ["Dy", 0.5204, 0.1834, 0.7305], ["O", 0.7495, 0.904, 0.336], ["O", 0.5748, 0.5981, 0.3341], ["Hf", 0.2594, 0.2981, 0.7057], ["O", 0.2175, 0.225, 0.4406], ["O", 0.2418, 0.3641, 0.2455], ["Dy", 0.3752, 0.8687, 0.6323], ["O", 0.6069, 0.9211, 0.771], ["O", 0.0934, 0.9221, 0.3945], ["Dy", 0.5885, 0.9321, 0.3836], ["O", 0.8926, 0.8033, 0.281], ["O", 0.0394, 0.0725, 0.3291], ["O", 0.3415, 0.0108, 0.7726], ["O", 0.5412, 0.3459, 0.7903], ["O", 0.918, 0.5295, 0.82], ["O", 0.2733, 0.1699, 0.8552], ["O", 0.9779, 0.3374, 0.3567], ["O", 0.1243, 0.8293, 0.852], ["Hf", 0.9135, 0.8727, 0.3559], ["Dy", 0.0795, 0.2215, 0.83], ["Dy", 0.7975, 0.3134, 0.3992], ["O", 0.744, 0.9193, 0.5259], ["Dy", 0.6915, 0.1713, 0.6181], ["O", 0.5539, 0.5987, 0.5458], ["Dy", 0.4041, 0.5857, 0.6081], ["H", 0.4065, 0.6375, 0.2199], ["H", 0.176, 0.2727, 0.2364], ["H", 0.5881, 0.3278, 0.217], ["H", 0.9683, 0.2507, 0.216], ["H", 0.7342, 0.4279, 0.9117], ["H", 0.377, 0.9574, 0.9208], ["H", 0.0269, 0.366, 0.9156], ["H", 0.1392, 0.8205, 0.8888]]}, "structure_after_r2scan": {"lattice_angstrom": [[11.424, 0.0, 0.0], [-5.712, 9.894, 0.0], [0.0, 0.0, 25.202]], "sites_fractional": [["W", 0.238, 0.6862, 0.0657], ["Se", 0.9037, 0.3532, 0.9996], ["Se", 0.9038, 0.3533, 0.1314], ["W", 0.4042, 0.0189, 0.0663], ["Se", 0.0722, 0.6875, 0.9992], ["Se", 0.071, 0.6863, 0.1321], ["W", 0.2385, 0.1867, 0.0658], ["Se", 0.9054, 0.8529, 0.9989], ["Se", 0.9044, 0.8531, 0.1323], ["W", 0.4052, 0.5203, 0.0654], ["Se", 0.072, 0.1863, 0.9991], ["Se", 0.0705, 0.1854, 0.1314], ["W", 0.5718, 0.8531, 0.0654], ["Se", 0.2381, 0.5199, 0.9991], ["Se", 0.2376, 0.5197, 0.1317], ["W", 0.5723, 0.353, 0.0657], ["Se", 0.2383, 0.0198, 0.9997], ["Se", 0.238, 0.0201, 0.1325], ["W", 0.7395, 0.6867, 0.0654], ["Se", 0.4055, 0.3531, 0.9992], ["Se", 0.4056, 0.3545, 0.1317], ["W", 0.9044, 0.0188, 0.0651], ["Se", 0.5722, 0.6866, 0.9991], ["Se", 0.5743, 0.6874, 0.1314], ["W", 0.7375, 0.1856, 0.0652], ["Se", 0.4045, 0.8525, 0.9998], ["Se", 0.4049, 0.852, 0.1324], ["W", 0.9049, 0.5204, 0.0651], ["Se", 0.5693, 0.1845, 0.9998], ["Se", 0.5725, 0.1858, 0.1319], ["W", 0.0712, 0.8535, 0.0659], ["Se", 0.7381, 0.5203, 0.9994], ["Se", 0.7395, 0.5201, 0.1319], ["W", 0.0714, 0.353, 0.0654], ["Se", 0.7379, 0.0194, 0.9987], ["Se", 0.7382, 0.0194, 0.1317], ["Dy", 0.8654, 0.1206, 0.3258], ["Dy", 0.7639, 0.0765, 0.7252], ["O", 0.222, 0.426, 0.3589], ["Dy", 0.4353, 0.4191, 0.2705], ["Dy", 0.8499, 0.5823, 0.287], ["Dy", 0.6238, 0.4634, 0.3866], ["O", 0.714, 0.2431, 0.7031], ["O", 0.1205, 0.6716, 0.419], ["O", 0.5926, 0.1506, 0.8098], ["O", 0.3378, 0.7236, 0.5699], ["O", 0.4207, 0.2991, 0.6897], ["Hf", 0.0614, 0.6789, 0.7883], ["O", 0.5329, 0.5318, 0.4454], ["O", 0.193, 0.3585, 0.7692], ["O", 0.3224, 0.0102, 0.3333], ["Dy", 0.2144, 0.5429, 0.7322], ["Dy", 0.4823, 0.2213, 0.8598], ["O", 0.8486, 0.113, 0.6402], ["Hf", 0.7982, 0.1109, 0.4919], ["Dy", 0.4294, 0.9119, 0.8148], ["O", 0.0668, 0.8821, 0.5074], ["O", 0.5444, 0.2305, 0.4102], ["O", 0.1519, 0.1106, 0.7451], ["O", 0.6572, 0.0909, 0.4383], ["O", 0.782, 0.4678, 0.4476], ["Dy", 0.4157, 0.2364, 0.6007], ["Dy", 0.8431, 0.4437, 0.5326], ["O", 0.8873, 0.3443, 0.6022], ["O", 0.8295, 0.8189, 0.4368], ["Dy", 0.6522, 0.7257, 0.2711], ["Dy", 0.8606, 0.4562, 0.6724], ["Dy", 0.8337, 0.8244, 0.7836], ["O", 0.4161, 0.3004, 0.3399], ["Hf", 0.5577, 0.4851, 0.7369], ["O", 0.7187, 0.3876, 0.3277], ["O", 0.6867, 0.3442, 0.8941], ["Dy", 0.6969, 0.5851, 0.6027], ["O", 0.9796, 0.3095, 0.8798], ["Dy", 0.047, 0.9476, 0.6766], ["O", 0.8382, 0.6514, 0.366], ["O", 0.5914, 0.9431, 0.6544], ["O", 0.6362, 0.3636, 0.5941], ["O", 0.0156, 0.8192, 0.756], ["O", 0.5408, 0.7701, 0.4441], ["O", 0.4077, 0.5165, 0.7091], ["O", 0.2637, 0.5034, 0.4692], ["O", 0.2487, 0.7032, 0.7952], ["Dy", 0.084, 0.331, 0.4283], ["Dy", 0.0344, 0.2606, 0.6023], ["Dy", 0.7513, 0.9042, 0.6118], ["Dy", 0.5204, 0.1814, 0.3155], ["O", 0.172, 0.4091, 0.6613], ["Hf", 0.6592, 0.7211, 0.486], ["O", 0.6471, 0.1408, 0.5333], ["O", 0.8983, 0.8328, 0.6143], ["O", 0.6547, 0.5477, 0.2437], ["O", 0.8931, 0.5864, 0.6079], ["Dy", 0.4041, 0.5917, 0.3908], ["O", 0.8939, 0.1012, 0.4243], ["O", 0.3787, 0.9233, 0.4622], ["O", 0.4201, 0.0097, 0.89], ["Dy", 0.8129, 0.3121, 0.8304], ["O", 0.9434, 0.2553, 0.255], ["O", 0.434, 0.6224, 0.2474], ["Dy", 0.2216, 0.1191, 0.3651], ["Dy", 0.255, 0.7024, 0.4863], ["Dy", 0.9498, 0.6948, 0.4469], ["O", 0.065, 0.6174, 0.2933], ["O", 0.321, 0.3667, 0.5806], ["O", 0.0363, 0.5669, 0.7233], ["Dy", 0.2022, 0.7884, 0.3492], ["Dy", 0.548, 0.7571, 0.714], ["Dy", 0.0134, 0.0172, 0.4721], ["O", 0.4135, 0.207, 0.515], ["O", 0.9833, 0.1522, 0.5271], ["O", 0.895, 0.2029, 0.7857], ["O", 0.0449, 0.6349, 0.5224], ["Hf", 0.5011, 0.1132, 0.4753], ["Dy", 0.1074, 0.4462, 0.2965], ["O", 0.1335, 0.1515, 0.6441], ["O", 0.3746, 0.7551, 0.3561], ["Hf", 0.1658, 0.0079, 0.8076], ["O", 0.8238, 0.9137, 0.7125], ["O", 0.6031, 0.6983, 0.6408], ["O", 0.3509, 0.7083, 0.6817], ["O", 0.6647, 0.1078, 0.3328], ["O", 0.486, 0.2596, 0.2379], ["O", 0.4566, 0.0904, 0.6439], ["Dy", 0.3682, 0.3821, 0.4959], ["O", 0.6283, 0.6601, 0.7751], ["O", 0.9009, 0.3169, 0.4774], ["O", 0.9821, 0.9896, 0.8313], ["O", 0.8052, 0.6605, 0.5249], ["O", 0.712, 0.523, 0.6925], ["O", 0.1577, 0.866, 0.6274], ["Hf", 0.0121, 0.7664, 0.5708], ["Dy", 0.5028, 0.1763, 0.7294], ["O", 0.7286, 0.8901, 0.3368], ["O", 0.549, 0.583, 0.3346], ["Hf", 0.2398, 0.2922, 0.7014], ["O", 0.1937, 0.2104, 0.4421], ["O", 0.2218, 0.3582, 0.2441], ["Dy", 0.3574, 0.8621, 0.6318], ["O", 0.5943, 0.9152, 0.7725], ["O", 0.0738, 0.9003, 0.3923], ["Dy", 0.5674, 0.9192, 0.3831], ["O", 0.8707, 0.7885, 0.2806], ["O", 0.022, 0.0605, 0.3315], ["O", 0.329, 0.0026, 0.7722], ["O", 0.5289, 0.3428, 0.7876], ["O", 0.9138, 0.5306, 0.8237], ["O", 0.2631, 0.1657, 0.8524], ["O", 0.9574, 0.3271, 0.3585], ["O", 0.1273, 0.8303, 0.8532], ["Hf", 0.8948, 0.8587, 0.3551], ["Dy", 0.0644, 0.2128, 0.8264], ["Dy", 0.7758, 0.302, 0.3995], ["O", 0.7379, 0.9136, 0.5246], ["Dy", 0.6752, 0.1629, 0.6183], ["O", 0.5392, 0.5972, 0.5461], ["Dy", 0.3857, 0.5782, 0.6087], ["H", 0.3767, 0.6166, 0.2184], ["H", 0.1567, 0.2628, 0.2429], ["H", 0.5698, 0.3268, 0.222], ["H", 0.9638, 0.2389, 0.2199], ["H", 0.7354, 0.4383, 0.9041], ["H", 0.3402, 0.9619, 0.9114], ["H", 0.0147, 0.3635, 0.9113], ["H", 0.0823, 0.8063, 0.8869]]}, "definitions": "The barrier for holes is the channel's valence edge less the insulator's, and that for electrons is the insulator's conduction edge less the channel's. By our own rule, the glass's valence edge passes over one filled level for every 20 anions, which in oxides usually puts it 0.2 to 0.7 eV under the highest, and with nitrogen can put it further. Its conduction edge passes over up to as many empty levels that are spread over fewer than ten atoms.", "run_times": ["r²SCAN and HSE06 on the channel in our DFT code, 2 runs (3 to 12 atoms): 24 to 45 s each on 16 vCPUs (AMD EPYC, Intel Xeon).", "melt, quench and vibrations of the glass with PET-MAD, 6 runs (104 atoms): 1,430 to 1,929 s each on 4 vCPUs (AMD EPYC).", "r²SCAN relaxation of the glass in our DFT code, 6 runs (104 atoms): 166 to 786 s each on 16 vCPUs (AMD EPYC, Intel Xeon).", "levels of the glass in our DFT code, once with HSE06 and twice with dielectric-dependent PBE0, 6 runs (104 atoms): 301 to 602 s each on 16 vCPUs (AMD EPYC, Intel Xeon).", "melt and quench of the film with PET-MAD, 16 runs (129 atoms): 1,291 to 2,322 s each on 4 vCPUs (AMD EPYC, Intel Xeon).", "relaxation of the sheet on the film with PET-MAD and D3, 16 runs (165 atoms): 507 to 794 s each on 4 vCPUs (AMD EPYC).", "r²SCAN+rVV10 relaxation of the stack in our DFT code, 16 runs (165 atoms): 110 to 261 s each on 16 vCPUs (AMD EPYC, Intel Xeon)."]}